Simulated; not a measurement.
{"formula": "MnFeIrGe", "space_group": "Pmn2_1", "property": "plasma frequency and Fermi velocity", "method": {"name": "r²SCAN", "program": "The DFT code and BoltzTraP2 26.3.1", "known_error": "In our tests on 28 metals, its plasma frequencies missed the measured ones by 13% in the median and were mostly too high, most of all in the magnets Fe and FeSn, at 1.7 and 2.6 times the measured."}, "notes": ["BoltzTraP2 interpolated the bands from 177 irreducible k-points. The sums over the Fermi surface are at 300 K, without spin–orbit coupling. The plasma frequency is Drude's, unscreened. All electrons are taken to have one mean free path λ, which isn't calculated. Correlations that make electrons heavier are left out.", "These are the figures of the magnetic order that is given, and can change much with that order.", "The remaining notes are on the crystal's structure and ground state.", "r²SCAN puts the magnetic metals Cr, Fe and Co too low in energy beside many of their compounds, so one that has been made can seem unstable, most of all where that element is among its competing phases.", "r²SCAN can give a metal moments that are too large, or that the real one lacks, and can choose the wrong order."], "values": {"plasma_frequency_eV": 2.57, "rms_fermi_velocity_1e5_m_per_s": 2.51, "resistivity_times_mean_free_path_1e-16_ohm_m2": 20.7, "lowest_plasma_frequency_eV": 2.37, "highest_plasma_frequency_eV": 2.89, "resistivity_times_mean_free_path_along_best_axis_1e-16_ohm_m2": 16.7, "resistivity_times_mean_free_path_along_worst_axis_1e-16_ohm_m2": 23.6}, "structure": {"cell": {"a": 4.093, "b": 4.14, "c": 6.26}, "sites": [["Mn", "2a", 0, 0.2349, 0], ["Fe", "2a", 0, 0.7364, 0.2471], ["Ir", "2a", 0, 0.7392, 0.7504], ["Ge", "2a", 0, 0.2498, 0.5005]], "relaxed_in": "r²SCAN", "starting_structure": "a calculated one from the Open Quantum Materials Database"}, "ground_state": {"method": "r²SCAN", "program": "dft", "energy_above_hull_meV_per_atom": 128, "magnetic_order": "antiferromagnetic"}, "notes_on_the_results": {"notes": ["The plasma frequency is 2.89 eV along a, 2.41 along c and 2.37 along b, with a root mean square of 2.57. On their own k-mesh, these sums have 0.53 states per eV and atom at the Fermi level.", "The resistivity times λ is 16.7 × 10⁻¹⁶ Ω m² along a, 23.3 along b and 23.6 along c, with a harmonic mean of 20.7.", "The remaining notes are on the crystal's structure and ground state.", "The crystal's relaxation began in space group F-43m with 4 atoms in the primitive cell, and didn't keep that symmetry."]}, "run_times": {"this_property": ["r²SCAN single point with band energies, 3 runs (16 atoms, 1,024 k-points, spin-polarised): from 73 s (bands at 69 k-points) to 2.2 min (bands at 320 k-points) on 16 vCPUs (AMD EPYC), summing to 5.2 min.", "BoltzTraP2, band interpolation and Boltzmann transport, 2 runs (16 atoms, 16 bands): 5 s (69 irreducible k-points) and 5 s (177 irreducible k-points) on 4 vCPUs (Intel Xeon).", "Together these used 83 vCPU-minutes."]}}